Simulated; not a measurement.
{"material": "amorphous Ti₀.₆Mg₀.₄O₁.₆ on GaN", "family": "amorphous insulators on GaN and silicon carbide", "design": {"channel": "GaN", "host": "Ti", "guest": "Mg", "share": 0.4, "nitrogen": 0}, "what": "one cell of amorphous Ti₀.₆Mg₀.₄O₁.₆", "formula": "Mg17Ti26O69", "method": "Quenched from the melt with the learned potential PET-MAD, which also gave the vibrations, and relaxed with its cell in r²SCAN (our DFT code). The gap with vibrations is from one snapshot, so its difference from the gap at rest is noisy. A gap is at Γ. It passes over one filled level for every 20 anions, and up to as many empty ones that are spread over fewer than ten atoms. The optical permittivity is from r²SCAN in VASP.", "check_against_measurements": {"summary": "Barriers for holes were compared with 18 photoemission values from three groups, mostly of simple oxides on GaN. A change of insulator within one group's values was 0.63 eV off, against 1.03 eV for predicting no change, but among the metal oxides alone it was hardly better than predicting no change. Barriers for electrons failed the same check (1.6 eV off, no better than no change), and oxynitrides, the interface's own dipole and the other properties are unchecked.", "properties": {"barrier for holes": {"bar": "missed, with an error in a change of 0.63 eV, where 0.5 was allowed and predicting no change gives 1.03", "least_change_taken_as_resolved": "0.65 eV"}}, "failed": {"barrier for electrons": "an error in a change of 1.63 eV, against a bar of 0.50 and 1.60 for predicting no change"}}, "caveats": ["The hybrid's gaps of these glasses can miss those of real films by about 2 eV either way. Silica's is 9.9 eV against a measured 8.9 (Afanas'ev and Stesmans, 2000), and MgO's barriers on GaN are 2.3 eV for holes and 0.1 for electrons, against a measured 1.2 and 2.8 (Supardan and colleagues, 2019)."], "caution": "Some of these results are doubtful; see the notes after them.", "quench_ps": 14.1, "partly_crystallised": false, "density_g_cm3": 3.333, "optical_permittivity_zz": 4.185, "gap_ev": {"r2scan": 3.643, "hse06": 4.842, "dielectric_dependent_pbe0": 5.505, "dielectric_dependent_pbe0_with_vibrations": 5.079}, "cations": {"Mg": {"anions_around": 5.176, "median_bond_angstrom": 2.072}, "Ti": {"anions_around": 5.192, "median_bond_angstrom": 1.917}}, "largest_force_left_ev_angstrom": 0.033, "structure_from_learned_potential": {"lattice_angstrom": [[11.16, 0.0, 0.0], [0.0, 11.16, 0.0], [0.0, 0.0, 11.16]], "sites_fractional": [["Ti", 0.8119, 0.4236, 0.6018], ["Mg", 0.6981, 0.3235, 0.2807], ["O", 0.8962, 0.6096, 0.9863], ["Ti", 0.1415, 0.3227, 0.3612], ["O", 0.6848, 0.4955, 0.9311], ["O", 0.5129, 0.637, 0.1792], ["Ti", 0.1639, 0.4896, 0.1395], ["Ti", 0.0965, 0.0208, 0.2155], ["Ti", 0.8467, 0.0359, 0.899], ["O", 0.9286, 0.0243, 0.25], ["Ti", 0.06, 0.618, 0.4373], ["O", 0.2432, 0.9958, 0.8447], ["O", 0.6381, 0.7427, 0.8101], ["O", 0.3126, 0.6539, 0.7339], ["O", 0.6145, 0.2206, 0.874], ["O", 0.3957, 0.2039, 0.0266], ["O", 0.8318, 0.8986, 0.9855], ["O", 0.2172, 0.4946, 0.9861], ["O", 0.1021, 0.6835, 0.5874], ["Ti", 0.4858, 0.6547, 0.765], ["O", 0.2063, 0.679, 0.3827], ["O", 0.4256, 0.0724, 0.3441], ["O", 0.3079, 0.7509, 0.1665], ["Ti", 0.4404, 0.0115, 0.1794], ["O", 0.7176, 0.9103, 0.2808], ["Ti", 0.6608, 0.7796, 0.2151], ["O", 0.449, 0.3098, 0.5909], ["O", 0.4113, 0.9184, 0.0206], ["O", 0.9055, 0.5809, 0.5369], ["Ti", 0.3382, 0.0096, 0.7186], ["O", 0.7083, 0.3369, 0.683], ["Ti", 0.3399, 0.2962, 0.8805], ["Ti", 0.9572, 0.165, 0.6167], ["Mg", 0.1065, 0.4011, 0.8644], ["O", 0.9992, 0.4357, 0.1224], ["Ti", 0.9182, 0.5891, 0.1649], ["Ti", 0.2335, 0.6347, 0.8757], ["Ti", 0.8987, 0.1468, 0.3502], ["O", 0.4181, 0.6575, 0.9375], ["Mg", 0.5442, 0.7544, 0.4779], ["Mg", 0.7536, 0.7387, 0.961], ["Ti", 0.842, 0.4827, 0.9024], ["O", 0.0661, 0.4658, 0.3802], ["O", 0.6706, 0.6958, 0.3685], ["O", 0.0027, 0.0074, 0.881], ["O", 0.7341, 0.1423, 0.3275], ["Mg", 0.5933, 0.3945, 0.8043], ["O", 0.4966, 0.872, 0.2255], ["O", 0.0912, 0.5663, 0.804], ["Ti", 0.9415, 0.263, 0.084], ["Mg", 0.5463, 0.4984, 0.056], ["O", 0.1979, 0.3295, 0.2082], ["O", 0.0853, 0.8954, 0.1156], ["O", 0.2447, 0.3271, 0.4812], ["Mg", 0.76, 0.0384, 0.1654], ["Mg", 0.6811, 0.1586, 0.7175], ["O", 0.3042, 0.5164, 0.2328], ["Mg", 0.1512, 0.7791, 0.2406], ["Ti", 0.9831, 0.6421, 0.7007], ["O", 0.9365, 0.3477, 0.9249], ["Mg", 0.2807, 0.7338, 0.5725], ["O", 0.1722, 0.769, 0.9278], ["O", 0.5537, 0.3117, 0.3886], ["O", 0.0824, 0.6348, 0.1609], ["O", 0.8066, 0.4988, 0.2664], ["O", 0.2665, 0.0426, 0.1533], ["O", 0.5335, 0.5223, 0.6962], ["O", 0.6126, 0.1123, 0.5536], ["Ti", 0.3073, 0.9667, 0.4446], ["O", 0.6129, 0.3451, 0.1258], ["Ti", 0.4435, 0.758, 0.0726], ["Mg", 0.5663, 0.9568, 0.9405], ["O", 0.3452, 0.1075, 0.5552], ["O", 0.6992, 0.9893, 0.8071], ["O", 0.4633, 0.3961, 0.928], ["O", 0.2642, 0.91, 0.603], ["O", 0.8883, 0.0657, 0.5011], ["Ti", 0.5583, 0.2316, 0.0236], ["O", 0.3644, 0.1796, 0.7698], ["Mg", 0.0024, 0.836, 0.9378], ["Mg", 0.5262, 0.4538, 0.5133], ["O", 0.1725, 0.9393, 0.3458], ["Mg", 0.2374, 0.9203, 0.0062], ["O", 0.8642, 0.5132, 0.7426], ["Mg", 0.7165, 0.0019, 0.4481], ["O", 0.9146, 0.3079, 0.5433], ["O", 0.8633, 0.1437, 0.7434], ["O", 0.0704, 0.1763, 0.3633], ["O", 0.4883, 0.7626, 0.6427], ["Ti", 0.3694, 0.6407, 0.3004], ["O", 0.7072, 0.4797, 0.4856], ["O", 0.7919, 0.7032, 0.1501], ["Ti", 0.6191, 0.8702, 0.7055], ["O", 0.8264, 0.1452, 0.0272], ["O", 0.611, 0.805, 0.0438], ["O", 0.1837, 0.2556, 0.9324], ["O", 0.877, 0.2759, 0.2308], ["Ti", 0.2937, 0.2697, 0.6274], ["O", 0.6727, 0.8675, 0.5548], ["O", 0.259, 0.3781, 0.7509], ["Mg", 0.2349, 0.2043, 0.0948], ["O", 0.9324, 0.7609, 0.7845], ["O", 0.5845, 0.0728, 0.0953], ["Mg", 0.1224, 0.1197, 0.8353], ["O", 0.1138, 0.1787, 0.6684], ["O", 0.0616, 0.1581, 0.1084], ["O", 0.3887, 0.8319, 0.4275], ["Ti", 0.7947, 0.5961, 0.3957], ["O", 0.9424, 0.6778, 0.3335], ["O", 0.4812, 0.9539, 0.7714], ["Ti", 0.4962, 0.1873, 0.4716], ["O", 0.4484, 0.5983, 0.437]]}, "structure_after_r2scan": {"lattice_angstrom": [[11.344, 0.344, -0.286], [0.344, 11.459, -0.539], [-0.286, -0.539, 10.627]], "sites_fractional": [["Ti", 0.8155, 0.421, 0.5886], ["Mg", 0.692, 0.3058, 0.3044], ["O", 0.8857, 0.5655, 0.9672], ["Ti", 0.1668, 0.3143, 0.3746], ["O", 0.6778, 0.4879, 0.9232], ["O", 0.5008, 0.6079, 0.1719], ["Ti", 0.1656, 0.4658, 0.1118], ["Ti", 0.1063, 0.0282, 0.2097], ["Ti", 0.8183, 0.038, 0.899], ["O", 0.9446, 0.0386, 0.2395], ["Ti", 0.0814, 0.6123, 0.4379], ["O", 0.2265, 0.0339, 0.8762], ["O", 0.6265, 0.7676, 0.8086], ["O", 0.3161, 0.6546, 0.7025], ["O", 0.5985, 0.2325, 0.8765], ["O", 0.3899, 0.2458, 0.0381], ["O", 0.7733, 0.922, 0.9947], ["O", 0.2515, 0.5186, 0.9802], ["O", 0.0582, 0.6886, 0.5902], ["Ti", 0.4851, 0.6687, 0.7494], ["O", 0.2078, 0.688, 0.3889], ["O", 0.4226, 0.0665, 0.351], ["O", 0.3184, 0.746, 0.1694], ["Ti", 0.4509, 0.9926, 0.1848], ["O", 0.7437, 0.9188, 0.2832], ["Ti", 0.7034, 0.7831, 0.2148], ["O", 0.4836, 0.3086, 0.6362], ["O", 0.4244, 0.8967, 0.0257], ["O", 0.8559, 0.5761, 0.5601], ["Ti", 0.3216, 0.0371, 0.7426], ["O", 0.727, 0.3721, 0.7048], ["Ti", 0.3282, 0.3556, 0.9137], ["Ti", 0.9276, 0.1681, 0.6422], ["Mg", 0.0886, 0.3875, 0.8014], ["O", 0.0032, 0.4252, 0.1334], ["Ti", 0.9247, 0.5818, 0.141], ["Ti", 0.2445, 0.6332, 0.8525], ["Ti", 0.9107, 0.1571, 0.365], ["O", 0.4232, 0.6688, 0.9164], ["Mg", 0.5423, 0.7692, 0.4449], ["Mg", 0.7745, 0.7331, 0.9442], ["Ti", 0.8207, 0.4385, 0.8725], ["O", 0.1024, 0.4554, 0.4473], ["O", 0.688, 0.6996, 0.3601], ["O", 0.9694, 0.9931, 0.8701], ["O", 0.7507, 0.1427, 0.3329], ["Mg", 0.5709, 0.4003, 0.7931], ["O", 0.5239, 0.8582, 0.2383], ["O", 0.1012, 0.5695, 0.7931], ["Ti", 0.9366, 0.2651, 0.0996], ["Mg", 0.5924, 0.4823, 0.0752], ["O", 0.1976, 0.3211, 0.216], ["O", 0.0966, 0.8956, 0.0996], ["O", 0.3025, 0.2909, 0.4703], ["Mg", 0.7728, 0.0338, 0.1638], ["Mg", 0.6479, 0.155, 0.7191], ["O", 0.2912, 0.5009, 0.229], ["Mg", 0.1561, 0.7766, 0.2258], ["Ti", 0.9682, 0.6264, 0.7064], ["O", 0.9023, 0.3187, 0.9383], ["Mg", 0.3016, 0.7581, 0.5594], ["O", 0.1851, 0.775, 0.9015], ["O", 0.5344, 0.3045, 0.3892], ["O", 0.0861, 0.6217, 0.1469], ["O", 0.7806, 0.5191, 0.2085], ["O", 0.2764, 0.0432, 0.1507], ["O", 0.5423, 0.5344, 0.6793], ["O", 0.6137, 0.1199, 0.5396], ["Ti", 0.3021, 0.9793, 0.4543], ["O", 0.6186, 0.3277, 0.1381], ["Ti", 0.4596, 0.7377, 0.0786], ["Mg", 0.5879, 0.919, 0.9525], ["O", 0.3568, 0.1096, 0.579], ["O", 0.6749, 0.9978, 0.796], ["O", 0.4633, 0.4239, 0.9361], ["O", 0.2529, 0.932, 0.6103], ["O", 0.9066, 0.0586, 0.5073], ["Ti", 0.5502, 0.2206, 0.0305], ["O", 0.3405, 0.2047, 0.7967], ["Mg", 0.02, 0.8389, 0.926], ["Mg", 0.5298, 0.4613, 0.4974], ["O", 0.173, 0.9453, 0.3399], ["Mg", 0.2521, 0.9161, 0.9996], ["O", 0.926, 0.4587, 0.7338], ["Mg", 0.7307, 0.0063, 0.4529], ["O", 0.8972, 0.2847, 0.5277], ["O", 0.8214, 0.1447, 0.7513], ["O", 0.087, 0.1786, 0.3635], ["O", 0.4785, 0.7717, 0.624], ["Ti", 0.3683, 0.6242, 0.2806], ["O", 0.7113, 0.4466, 0.4401], ["O", 0.8429, 0.7327, 0.1367], ["Ti", 0.5947, 0.8819, 0.694], ["O", 0.8176, 0.1474, 0.0392], ["O", 0.6253, 0.7588, 0.0505], ["O", 0.1692, 0.3272, 0.9689], ["O", 0.8806, 0.2872, 0.2579], ["Ti", 0.3311, 0.2802, 0.6476], ["O", 0.6539, 0.8827, 0.5426], ["O", 0.2597, 0.3997, 0.7472], ["Mg", 0.2392, 0.1976, 0.0837], ["O", 0.9083, 0.7386, 0.8177], ["O", 0.5694, 0.066, 0.1012], ["Mg", 0.076, 0.1242, 0.8835], ["O", 0.0625, 0.2105, 0.7299], ["O", 0.065, 0.1553, 0.0787], ["O", 0.3816, 0.8471, 0.4241], ["Ti", 0.7894, 0.574, 0.3742], ["O", 0.9416, 0.6258, 0.3409], ["O", 0.4595, 0.9654, 0.7829], ["Ti", 0.4851, 0.1887, 0.4667], ["O", 0.4599, 0.6062, 0.4234]]}, "notes_on_the_results": {"known_limit": "Against 12 measured cases on GaN and SiC, ten of this method's conduction edges were within about 0.8 eV, as often high as low. MgO's was about 3 eV too low, and that of an oxide of Al and Ti 1.5 eV too high. So a change in the barrier for electrons between insulators was no better than predicting none. "}, "run_times": ["r²SCAN and HSE06 on the channel's crystal in our DFT code (4 atoms): 11 s on 16 vCPUs (Intel Xeon).", "melt, quench and vibrations of the glass with PET-MAD, 6 runs (112 atoms): 1,407 to 3,600 s each on 4 vCPUs (AMD EPYC, Intel Xeon).", "r²SCAN relaxation of the glass in our DFT code, 6 runs (112 atoms): 219 to 742 s each on 16 vCPUs (AMD EPYC, Intel Xeon).", "levels of the glass in our DFT code, once with HSE06 and twice with dielectric-dependent PBE0, 6 runs (112 atoms): 302 to 437 s each on 16 vCPUs (AMD EPYC).", "melt and quench of the insulator on the channel with PET-MAD, 10 runs (294 atoms): 836 to 1,898 s each on 16 vCPUs (AMD EPYC, Intel Xeon).", "r²SCAN relaxation of the stack in our DFT code, 10 runs (384 atoms): 339 to 1,080 s each on 16 vCPUs (AMD EPYC, Intel Xeon)."]}